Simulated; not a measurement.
{"formula": "PbNiF6", "space_group": "R-3", "property": "electronic permittivity and Born charges", "method": {"name": "HSE06 perturbation theory, with the ions held, on the structure from r²SCAN+U (U = 2.4 eV on Ni), in its magnetic order and averaged over that order's domains", "program": "dft", "known_error": "In our tests of HSE06 on 15 magnetic insulators, beside four in which it gave no value or didn't finish, the electronic permittivity was typically 6% from the measured one, and no crystal's mean error was much over 10%, except in two compounds of Eu, whose values were 20 and 51% too high."}, "notes": ["The indices and the reflectance, at normal incidence, hold well below the gap and above the vibrations, and the polarisability is by Clausius and Mossotti's relation. A single permittivity is a mean over directions, and the single index and the reflectance follow from the mean electronic permittivity. The principal indices are listed lowest first, and the birefringence is their spread.", "Tensors have x along a and y in the plane of a and b, and a Born tensor is that of the atom at its site's listed position, with a row for each direction of the field.", "The structure's stability wasn't tested in HSE06.", "The values leave out spin–orbit coupling.", "The remaining notes are on the crystal's structure and ground state.", "In our tests on five chlorides and bromides, the gap in r²SCAN with a U was up to 1.5 eV too narrow. We have tested no fluoride, whose gap may be several eV too narrow.", "r²SCAN+U can choose the wrong magnetic order, or give one to a crystal that really has none."], "structure": {"cell": {"a": 5.115, "c": 14.218}, "sites": [["Pb", "3a", 0, 0, 0], ["Ni", "3b", 0, 0, 0.5], ["F", "18f", 0.0096, 0.3573, 0.2485]], "relaxed_in": "r²SCAN+U (U = 2.4 eV on Ni)", "starting_structure": "a measured one from the Crystallography Open Database"}, "values": {"electronic_permittivity": 2.6, "refractive_index": 1.61, "principal_refractive_indices": [1.603, 1.603, 1.629], "birefringence": 0.026, "reflectance_below_the_gap": 0.055, "electronic_polarisability_Å3_per_formula_unit": 8.91, "electronic_permittivity_tensor": [[2.57, 0, 0], [0, 2.57, 0], [0, 0, 2.65]], "born_charges_e": [{"site": "Pb", "mean": 4.0, "tensor": [[3.99, -0.29, 0], [0.29, 3.99, 0], [0, 0, 4.02]]}, {"site": "Ni", "mean": 2.32, "tensor": [[2.23, 0.41, 0], [-0.41, 2.23, 0], [0, 0, 2.5]]}, {"site": "F", "mean": -1.05, "tensor": [[-1.22, -0.27, 0.5], [-0.23, -0.85, 0.25], [0.47, 0.27, -1.09]]}]}, "ground_state": {"method": "r²SCAN+U", "program": "dft", "energy_above_hull_meV_per_atom": 0, "magnetic_order": "antiferromagnetic"}, "run_times": {"this_property": ["HSE06 single point (16 atoms, 24 k-points, spin-polarised): 34 s on 16 vCPUs (AMD EPYC).", "HSE06 DFPT permittivity and Born charges with their ground state (16 atoms, 24 k-points, further k-points of its own for the field's response, spin-polarised): 2.3 min on 32 vCPUs (AMD EPYC).", "Together these used 84 vCPU-minutes."]}}